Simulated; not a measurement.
{"formula": "Ta2Ge", "space_group": "Pnma", "property": "Bader charges", "method": {"name": "r²SCAN, with Bader's analysis of the density", "program": "our DFT code", "known_error": "In our tests on over 100 crystals, our DFT code's and VASP's mean charges of an element differed by 0.01 e in the median, and by about 0.3 e at most, in perchlorates, where our DFT code's match a calculation with all the electrons."}, "notes": ["Sites are numbered by element in the order of the structure's list, and are given only where an element's atoms differ by 0.05 e or more.", "A Bader charge is not an oxidation state: in a salt it's usually smaller, and in an alloy it also counts how the atoms share the space.", "Our own script averages the atoms' charges, and gives any maximum of the density on a bond between two like atoms of a non-metal or metalloid to those atoms.", "Electrons between the atoms, as in an electride, count as an atom's unless the density has a maximum there.", "The values leave out spin–orbit coupling."], "structure": {"cell": {"a": 6.804, "b": 3.522, "c": 8.443}, "sites": [["Ta", "4c", 0.0444, 0.25, 0.169], ["Ta", "4c", 0.1393, 0.25, 0.563], ["Ge", "4c", 0.2493, 0.25, 0.8584]], "relaxed_in": "r²SCAN", "starting_structure": "a calculated one from the Open Quantum Materials Database"}, "values": {"mean_charges_e": {"Ta": 0.69, "Ge": -1.37}, "charges_of_unlike_sites_e": {"Ta1": 0.83, "Ta2": 0.54}, "mean_basin_volumes_Å3": {"Ta": 16.2, "Ge": 18.2}}, "ground_state": {"method": "r²SCAN", "program": "our DFT code", "energy_above_hull_meV_per_atom": 6, "magnetic_order": "none"}, "run_times": {"this_property": ["Our DFT code, r²SCAN single point with Bader charges (12 atoms, 432 k-points): 70 s on 4 vCPUs (AMD EPYC)."]}}